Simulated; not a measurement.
{"formula": "Ba3Sr2CaO6", "space_group": "C2/m", "property": "Bader charges", "method": {"name": "r²SCAN, with Bader's analysis of the density", "program": "our DFT code", "known_error": "In our tests on over 100 crystals, our DFT code's and VASP's mean charges of an element differed by 0.01 e in the median, and by about 0.3 e at most, in perchlorates, where our DFT code's match a calculation with all the electrons."}, "notes": ["A Bader charge is not an oxidation state: in a salt it's usually smaller, and in an alloy it also counts how the atoms share the space.", "Our own script averages the atoms' charges, and gives any maximum of the density on a bond between two like atoms of a non-metal or metalloid to those atoms.", "The remaining notes are on the crystal's structure and ground state.", "The gap in r²SCAN is typically 20 to 30% too narrow, by our tests."], "structure": {"cell": {"a": 6.465, "b": 11.194, "c": 6.517, "beta": 109.3}, "sites": [["Ba", "2a", 0, 0, 0], ["Ba", "4g", 0, 0.3344, 0], ["Sr", "4h", 0, 0.167, 0.5], ["Ca", "2d", 0, 0.5, 0.5], ["O", "4i", 0.2537, 0, 0.7302], ["O", "8j", 0.2376, 0.3387, 0.7288]], "relaxed_in": "r²SCAN", "starting_structure": "a calculated one from the Alexandria database"}, "values": {"mean_charges_e": {"Ba": 1.46, "Sr": 1.55, "Ca": 1.56, "O": -1.5}, "mean_basin_volumes_Å3": {"Ba": 23.7, "Sr": 17.3, "Ca": 12.9, "O": 17.3}}, "ground_state": {"method": "r²SCAN", "program": "our DFT code", "energy_above_hull_meV_per_atom": 54, "magnetic_order": "none"}, "run_times": {"this_property": ["Our DFT code, r²SCAN single point with Bader charges (12 atoms, 192 k-points): 16 s on 4 vCPUs (AMD EPYC)."]}}